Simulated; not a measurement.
{"formula": "ZrTiSb", "space_group": "Pnma", "property": "relaxed structure and formation energy", "method": {"name": "r²SCAN", "program": "dft", "known_error": "On compounds other than oxides and halides in our tests, it missed measured formation enthalpies by 0.06 eV per atom and volumes by 1.6% on average. Its competing phases and elements may have used any of our builds. Put on one zero, their energies agreed within 0.13 meV per atom in nine of ten, but about one magnetic run in fifty ended in another state."}, "notes": ["A learned potential took the relaxation's first steps, and DFT finished it. No distortion of lower symmetry was looked for, except any that an order of spins or orbitals brings, so the crystal may be unstable against one.", "The values with spin–orbit coupling rest on a further run, with no atom moved and the spins started along c. All the others leave it out.", "The hull is built from a list of measured and predicted phases of these elements, in the same method. Most of those were relaxed by a learned potential and then loosely by DFT, which in a few left the potential's cell as it was.", "In our tests the cohesive energies of 22 transition metals missed by 0.4 eV per atom on average, and a compound carries its elements' errors in proportion.", "The states at the Fermi level are averaged over about 0.1 eV.", "The formation energy is relative to ω-Zr (lower in r²SCAN than its usual form), ω-Ti (lower in r²SCAN than its usual form) and rhombohedral Sb.", "r²SCAN can give a metal moments that are too large, or that the real one lacks, and can choose the wrong order."], "caution": "Some of these results are doubtful; see the notes after them.", "structure": {"cell": {"a": 7.243, "b": 3.861, "c": 8.867}, "sites": [["Zr", "4c", 0.0559, 0.25, 0.1638], ["Ti", "4c", 0.1269, 0.25, 0.558], ["Sb", "4c", 0.2479, 0.25, 0.8588]], "relaxed_in": "r²SCAN", "before_relaxation": {"source": "a calculated one from the Alexandria database", "space_group": "Pnma", "cell": {"a": 7.278, "b": 3.851, "c": 8.866}, "sites": [["Zr", "4c", 0.056, 0.25, 0.1694], ["Ti", "4c", 0.1262, 0.25, 0.5618], ["Sb", "4c", 0.2471, 0.25, 0.8645]]}}, "values": {"formation_energy_eV_per_atom": -0.728, "energy_above_hull_meV_per_atom": 0, "cohesive_energy_eV_per_atom": 5.03, "band_gap_eV": 0.0, "states_at_fermi_level_per_eV_per_atom": 0.5, "unenhanced_sommerfeld_coefficient_mJ_per_K2_per_mol_of_atoms": 1.18, "density_g_per_cm3": 6.99, "volume_Å3_per_atom": 20.66, "magnetic_order": "antiferromagnetic", "kind_of_order_is_decided_in_this_method": true, "net_moment_μB_per_formula_unit": 0.0, "formation_energy_with_spin_orbit_eV_per_atom": -0.727, "band_gap_with_spin_orbit_eV": 0.0, "states_at_fermi_level_with_spin_orbit_per_eV_per_atom": 0.5, "dimensions_of_bonding": 3, "is_polar": false, "nearest_neighbours_Å": {"Ti–Sb": 2.77, "Zr–Sb": 2.93}, "neighbours": {"Zr": "5 Sb (2 at 2.93, 2 at 2.96 and 1 at 3.04 Å), 5 Ti (2 at 3.14, 2 at 3.40 and 1 at 3.53 Å) and 2 Zr at 3.58 Å", "Ti": "4 Sb (2 at 2.77, 1 at 2.81 and 1 at 2.84 Å), 2 Ti at 2.86 Å and 5 Zr (2 at 3.14, 2 at 3.40 and 1 at 3.53 Å)", "Sb": "4 Ti (2 at 2.77, 1 at 2.81 and 1 at 2.84 Å) and 5 Zr (2 at 2.93, 2 at 2.96 and 1 at 3.04 Å)"}, "shortest_distances_of_other_pairs_Å": {"Sb–Sb": 3.86}, "lowest_mixture_of_other_formulas": [{"formula": "Zr3TiSb2", "space_group": "Immm", "share_of_atoms": 0.667, "formation_energy_eV_per_atom": -0.748, "structure_is_from": "Alexandria"}, {"formula": "Ti2Sb", "space_group": "Cmce", "share_of_atoms": 0.333, "formation_energy_eV_per_atom": -0.551, "structure_is_from": "our own calculations"}], "energy_above_that_mixture_meV_per_atom": -45}, "notes_on_the_results": {"notes": ["Another structure of this formula, one built by analogy with a form of ZrTiAs, in space group I4/mmm, lies 1 meV per atom below the crystal, which counts as a tie, and has nearly the same volume.", "In its magnetic order, a distortion shifts atoms by up to 0.03 Å, which is averaged out in the structure that is given."]}, "run_times": {"relaxation_and_ground_state": ["The learned potential PET-MAD, first guess at the structure, which DFT may not use (12 atoms): 14 s on 4 vCPUs (AMD EPYC).", "r²SCAN single point, 2 runs (12 atoms): 14 s (200 k-points, light settings) and 17 s (40 k-points, spin-polarised) on 4 vCPUs (AMD EPYC).", "r²SCAN single point, 18 runs (spin-polarised): from 7 s (12 atoms, 200 k-points, light settings) to 66 s (24 atoms, 200 k-points) on 16 vCPUs, summing to 8.9 min.", "r²SCAN relaxation, 2 runs (spin-polarised, 6 steps): 29 s (12 atoms, 168 k-points) and 58 s (24 atoms, 96 k-points) on 16 vCPUs.", "r²SCAN single point with band energies (24 atoms, 200 k-points, bands at 162 k-points, spin-polarised): 3.1 min on 16 vCPUs (Intel Xeon).", "r²SCAN single point with density of states (24 atoms, 48 k-points, 384-point k-mesh for the density of states, spin-polarised): 69 s on 16 vCPUs (AMD EPYC).", "r²SCAN+SOC single point with density of states (24 atoms, 48 k-points, 384-point k-mesh for the density of states): 13 min on 16 vCPUs (Intel Xeon).", "Together these used 7.3 vCPU-hours."]}}